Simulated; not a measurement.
{"formula": "In13Bi3", "space_group": "Amm2", "property": "electric field gradients and quadrupole couplings", "method": {"name": "r²SCAN", "program": "dft", "known_error": "In our tests on 74 crystals, 83 quadrupole couplings of various elements lay typically 10% from the measured ones, and within 25% four times in five, though small ones can be far off."}, "notes": ["Spin–orbit coupling is left out, which can move the gradients at and beside In and Bi. In our tests it moved some heavy elements' by next to nothing, and Bi's in Bi₂Se₃ by over half."], "caution": "Some of these results are doubtful; see the notes after them.", "structure": {"cell": {"a": 9.307, "b": 10.437, "c": 9.181}, "sites": [["In", "2a", 0, 0, 0.0074], ["In", "2a", 0, 0, 0.4396], ["In", "2b", 0.5, 0, 0.5], ["In", "4c", 0.2802, 0, 0.2307], ["In", "4d", 0, 0.2397, 0.2262], ["In", "4e", 0.5, 0.2549, 0.2296], ["In", "8f", 0.2518, 0.2512, 0.4767], ["Bi", "2b", 0.5, 0, 0.9616], ["Bi", "4c", 0.2102, 0, 0.7139]], "relaxed_in": "r²SCAN", "starting_structure": "a calculated one from the Alexandria database"}, "values": {"sites": null}, "ground_state": {"method": "r²SCAN", "program": "dft", "energy_above_hull_meV_per_atom": 66, "magnetic_order": "none"}, "notes_on_the_results": {"notes": ["The gradients are for atoms at rest. Vzz is the tensor's principal value of largest size, in 10²¹ V/m², and η its asymmetry. C_Q is the size of eQVzz/h, for ²⁰⁹Bi, which has spin 9/2 and Q = −422 mb (arXiv:2503.19488). A site's number counts its element's sites in the structure's order. None is given as a value, since a gradient at Bi didn't settle.", "The gradient at Bi1 didn't settle, since its Vzz of about −4.30 changes by 1.22 on a coarser mesh of k-points.", "At Bi2, Vzz = +11.7 at 47° to its shortest bond (to In) and η = 0.76, so ²⁰⁹Bi has C_Q = 120 MHz and its highest NQR line at 19.0 MHz. A coarser mesh of k-points changes it by 15%.", "By Löwdin's projections, Bi2's p orbital along the axis of Vzz holds 0.97 electrons, and the two across it 1.01 each on average. These counts move charge from anions to cations, so they compare only between sites with like neighbours, and to about 0.03 electron. In our tests an imbalance of under 0.2 electron followed the gradient poorly.", "Vzz at other sites: In1 +1.65, In2 +4.62, In3 +3.26, In4 +3.43, In5 −2.29, In6 +3.25, In7 +3.93. Vzz at In1 is unsure, since it changes much with the k-points.", "At another element's site that isn't called unsure, a coarser mesh of k-points may change the gradient by up to a quarter, or by 0.04 × 10²¹ V/m² where it is small.", "The remaining notes are on the crystal's structure and ground state.", "Started from a learned potential's guess instead, DFT relaxes the crystal into another form, with space group Amm2 and 28.30 Å³ per atom, which is 7 meV per atom lower, and which the energy above the hull doesn't count."]}, "run_times": {"this_property": ["r²SCAN single point with electric field gradients, 2 runs (16 atoms, 800 eV cutoff): 95 s (192 k-points) and 2.1 min (432 k-points) on 16 vCPUs (AMD EPYC).", "r²SCAN single point (16 atoms, 192 k-points): 44 s on 16 vCPUs (AMD EPYC).", "Together these used 70 vCPU-minutes."]}}